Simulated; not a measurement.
{"formula": "Cd3BeTe4", "space_group": "I-42m", "property": "electric field gradients and quadrupole couplings", "method": {"name": "r²SCAN+rVV10", "program": "dft", "known_error": "In our tests on 74 crystals, 83 quadrupole couplings of various elements lay typically 10% from the measured ones, and within 25% four times in five, though small ones can be far off."}, "notes": ["The gradients are for atoms at rest. Vzz is the tensor's principal value of largest size. A site's number counts its element's sites in the structure's order.", "Spin–orbit coupling is left out, which can move the gradients at and beside Te. In our tests it moved some heavy elements' by next to nothing, and Bi's in Bi₂Se₃ by over half.", "The remaining notes are on the crystal's structure and ground state.", "The gap in r²SCAN+rVV10 is typically 20 to 30% too narrow, by our tests.", "With spin–orbit coupling a gap in r²SCAN+rVV10 is usually too narrow, so it needn't be nearer the real one than the gap without."], "caution": "Some of these results are doubtful; see the notes after them.", "structure": {"cell": {"a": 6.305, "c": 12.497}, "sites": [["Cd", "2a", 0, 0, 0], ["Cd", "4d", 0, 0.5, 0.25], ["Be", "2b", 0, 0, 0.5], ["Te", "8i", 0.2247, 0.2247, 0.3856]], "relaxed_in": "r²SCAN+rVV10", "starting_structure": "a calculated one from the Alexandria database"}, "values": {"sites": {"Cd1": {"Vzz_1e21_V_per_m2": 5.1, "asymmetry": 0.0}, "Cd2": {"Vzz_1e21_V_per_m2": -1.85, "asymmetry": 0.0}, "Be": {"Vzz_1e21_V_per_m2": 0.0}, "Te": {"Vzz_1e21_V_per_m2": 2.31, "asymmetry": 0.93}}}, "ground_state": {"method": "r²SCAN+rVV10", "program": "dft", "energy_above_hull_meV_per_atom": 15, "magnetic_order": "none"}, "notes_on_the_results": {"notes": ["At Be, Vzz is under 0.005 in size, and is counted as zero.", "Where the asymmetry is near 1, Vzz's sign and axis say little."]}, "run_times": {"this_property": ["r²SCAN+rVV10 single point with electric field gradients (8 atoms, 147 k-points): 15 s on 4 vCPUs (AMD EPYC)."]}}